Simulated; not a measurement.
{"formula": "SnIrSe3", "space_group": "P2_1/m", "property": "relaxed structure and formation energy", "method": {"name": "r²SCAN+rVV10", "program": "dft", "known_error": "On layered crystals in our tests, it missed measured formation enthalpies by 0.08 eV per atom and volumes by 1.9% on average. Its competing phases and elements may have used any of our builds. Put on one zero, their energies agreed within 0.13 meV per atom in nine of ten, but about one magnetic run in fifty ended in another state."}, "notes": ["A learned potential took the relaxation's first steps, and DFT finished it. No distortion of lower symmetry was looked for, except any that an order of spins or orbitals brings, so the crystal may be unstable against one.", "The values with spin–orbit coupling rest on a further run, with no atom moved. All the others leave it out.", "The hull is built from a list of measured and predicted phases of these elements, in the same method. Most of those were relaxed by a learned potential and then loosely by DFT, which in a few left the potential's cell as it was.", "In our tests the cohesive energies of 22 transition metals missed by 0.4 eV per atom on average, and a compound carries its elements' errors in proportion.", "The states at the Fermi level are averaged over about 0.1 eV.", "A label such as Se1 counts that element's sites, in the structure's order.", "Our list of phases has no other structure of this formula, so none was compared."], "values": {"formation_energy_eV_per_atom": -0.366, "energy_above_hull_meV_per_atom": 101, "cohesive_energy_eV_per_atom": 4.2, "band_gap_eV": 0.0, "states_at_fermi_level_per_eV_per_atom": 0.34, "unenhanced_sommerfeld_coefficient_mJ_per_K2_per_mol_of_atoms": 0.81, "density_g_per_cm3": 7.92, "volume_Å3_per_atom": 22.97, "magnetic_order": "none", "formation_energy_with_spin_orbit_eV_per_atom": -0.363, "band_gap_with_spin_orbit_eV": 0.0, "states_at_fermi_level_with_spin_orbit_per_eV_per_atom": 0.35, "dimensions_of_bonding": 2, "is_polar": false, "nearest_neighbours_Å": {"Ir–Se": 2.5, "Sn–Se": 2.66}, "neighbours": {"Sn": "6 Se (3 at 2.66, 1 at 3.01 and 2 at 3.13 Å)", "Ir": "6 Se (1 at 2.50, 2 at 2.51 and 3 at 2.52 Å) [IrSe₆ octahedron, angles 81 to 98°]", "Se1": "1 Ir at 2.50 Å and 2 Sn at 2.66 Å", "Se2": "2 Ir at 2.51 Å and 1 Sn at 2.66 Å", "Se3": "3 Ir at 2.52 Å and 3 Sn (1 at 3.01 and 2 at 3.13 Å)"}, "shortest_distances_of_other_pairs_Å": {"Sn–Sn": 3.8, "Ir–Ir": 3.8, "Sn–Ir": 3.85}, "lowest_mixture_of_other_formulas": [{"formula": "SnIr2Se5", "space_group": "P2/m", "share_of_atoms": 0.667, "formation_energy_eV_per_atom": -0.46, "structure_is_from": "the Materials Project"}, {"formula": "SnSe2", "space_group": "P-3m1", "share_of_atoms": 0.2, "formation_energy_eV_per_atom": -0.443, "structure_is_from": "the Materials Project"}, {"formula": "Sn3Ir2Se3", "space_group": "R-3", "share_of_atoms": 0.133, "formation_energy_eV_per_atom": -0.531, "structure_is_from": "the Materials Project"}], "energy_above_that_mixture_meV_per_atom": 101}, "structure": {"cell": {"a": 6.695, "b": 3.798, "c": 9.037, "beta": 91.64}, "sites": [["Sn", "2e", 0.0813, 0.25, 0.2005], ["Ir", "2e", 0.4202, 0.25, 0.8243], ["Se", "2e", 0.1152, 0.25, 0.6574], ["Se", "2e", 0.4455, 0.25, 0.3249], ["Se", "2e", 0.6993, 0.25, 0.0174]], "relaxed_in": "r²SCAN+rVV10", "before_relaxation": {"source": "a calculated one from the Alexandria database", "space_group": "P2_1/m", "cell": {"a": 6.796, "b": 3.85, "c": 9.377, "beta": 91.91}, "sites": [["Sn", "2e", 0.0804, 0.25, 0.1949], ["Ir", "2e", 0.4209, 0.25, 0.8282], ["Se", "2e", 0.1159, 0.25, 0.6662], ["Se", "2e", 0.447, 0.25, 0.3153], ["Se", "2e", 0.6953, 0.25, 0.0187]]}}, "notes_on_the_results": {"notes": ["Through its 6 Se, Sn shares edges with 4 Sn and 5 Ir, and corners with 3 Ir. Through its 6 Se, Ir shares edges with 5 Sn and 4 Ir, and corners with 3 Sn.", "The strongest bonds, judged by their lengths, form layers, and the shortest contact between those is Se–Se at 3.72 Å.", "The formation energy is relative to grey Sn, fcc Ir and trigonal Se.", "No lower state came from starting with parallel or opposed spins."]}, "run_times": {"relaxation_and_ground_state": ["The learned potential PET-MAD, first guess at the structure, which DFT may not use (10 atoms): 12 s on 4 vCPUs (AMD EPYC).", "r²SCAN+rVV10 single point, 4 runs (10 atoms): from 9 s (144 k-points, light settings) to 27 s (40 k-points, spin-polarised) on 4 vCPUs, summing to 71 s.", "r²SCAN+rVV10 single point, 8 runs (spin-polarised, light settings): from 9 s to 28 s (both of those: 20 atoms, 72 k-points) on 16 vCPUs, summing to 2.2 min.", "r²SCAN+rVV10 relaxation, 2 runs (10 atoms): 40 s (400 k-points, 6 steps) and 47 s (168 k-points, 10 steps) on 16 vCPUs (Intel Xeon).", "r²SCAN+rVV10 single point with band energies (10 atoms, 210 k-points, bands at 270 k-points): 21 s on 16 vCPUs (Intel Xeon).", "r²SCAN+rVV10 single point with density of states (10 atoms, 96 k-points, 768-point k-mesh for the density of states): 33 s on 16 vCPUs (Intel Xeon).", "r²SCAN+rVV10+SOC single point with density of states (10 atoms, 96 k-points, 768-point k-mesh for the density of states): 62 s on 16 vCPUs (Intel Xeon).", "Together these used 95 vCPU-minutes."]}}